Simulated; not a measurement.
{"formula": "Y3MnGaS7", "space_group": "P6_3", "property": "relaxed structure and formation energy", "method": {"name": "r²SCAN", "program": "dft", "known_error": "On compounds other than oxides and halides in our tests, it missed measured formation enthalpies by 0.06 eV per atom and volumes by 1.6% on average. Its competing phases and elements may have used any of our builds. Put on one zero, their energies agreed within 0.13 meV per atom in nine of ten, but about one magnetic run in fifty ended in another state."}, "notes": ["A learned potential took the relaxation's first steps, and DFT finished it. No distortion of lower symmetry was looked for, except any that an order of spins or orbitals brings, so the crystal may be unstable against one.", "The hull is built from a list of measured and predicted phases of these elements, in the same method. Most of those were relaxed by a learned potential and then loosely by DFT, which in a few left the potential's cell as it was.", "In our tests the cohesive energies of 22 transition metals missed by 0.4 eV per atom on average, and a compound carries its elements' errors in proportion.", "A label such as S1 counts that element's sites, in the structure's order.", "Our list of phases has no other structure of this formula, so none was compared.", "r²SCAN can choose the wrong magnetic order, or give one to a crystal that really has none."], "caution": "Some of these results are doubtful; see the notes after them.", "values": {"formation_energy_eV_per_atom": -1.856, "energy_above_hull_meV_per_atom": 12, "cohesive_energy_eV_per_atom": 5.11, "band_gap_eV": 1.81, "gap_is_direct": false, "least_direct_gap_eV": 1.92, "density_g_per_cm3": 4.09, "volume_Å3_per_atom": 20.84, "magnetic_order": "antiferromagnetic", "kind_of_order_is_decided_in_this_method": true, "net_moment_μB_per_formula_unit": 0.0, "dimensions_of_bonding": 3, "is_polar": true, "nearest_neighbours_Å": {"Ga–S": 2.25, "Mn–S": 2.5, "Y–S": 2.76}, "neighbours": {"Y": "7 S at 2.76 to 2.99 Å and 1 Mn at 3.39 Å [1 more S at 3.79 Å]", "Mn": "6 S (3 at 2.50 and 3 at 2.62 Å), 2 Mn at 3.07 Å and 3 Y at 3.39 Å [MnS₆ octahedron, angles 85 to 92°]", "Ga": "4 S (1 at 2.25 and 3 at 2.27 Å) [GaS₄ tetrahedron, angles 103 to 116°]", "S1": "1 Ga at 2.25 Å and 3 Y at 2.76 Å", "S2": "1 Ga at 2.27 Å and 3 Y (1 at 2.76, 1 at 2.84 and 1 at 2.99 Å)", "S3": "2 Mn at 2.50 and 2.62 Å and 3 Y (2 at 2.79 and 1 at 2.93 Å)"}, "shortest_distances_of_other_pairs_Å": {"Y–Ga": 3.57}, "lowest_mixture_of_other_formulas": [{"formula": "Y3GaS6", "space_group": "Cmc2_1", "share_of_atoms": 0.833, "formation_energy_eV_per_atom": -2.017, "structure_is_from": "the Materials Project"}, {"formula": "MnS", "space_group": "F-43m", "share_of_atoms": 0.167, "formation_energy_eV_per_atom": -1.12, "structure_is_from": "the Materials Project"}], "energy_above_that_mixture_meV_per_atom": 12}, "structure": {"cell": {"a": 9.693, "c": 6.147}, "sites": [["Y", "6c", 0.1516, 0.3794, 0], ["Mn", "2a", 0, 0, 0.3211], ["Ga", "2b", "1/3", "2/3", 0.4251], ["S", "2b", "1/3", "2/3", 0.7907], ["S", "6c", 0.0912, 0.5724, 0.2658], ["S", "6c", 0.1044, 0.2425, 0.587]], "relaxed_in": "r²SCAN", "before_relaxation": {"source": "a guess, made by putting other elements into another crystal's structure, and relaxing or resizing it with learned potentials", "space_group": "P6_3", "cell": {"a": 9.711, "c": 6.176}, "sites": [["Y", "6c", 0.1515, 0.3797, 0], ["Mn", "2a", 0, 0, 0.3243], ["Ga", "2b", "1/3", "2/3", 0.4262], ["S", "2b", "1/3", "2/3", 0.7913], ["S", "6c", 0.0917, 0.573, 0.2667], ["S", "6c", 0.1053, 0.2431, 0.5902]]}}, "notes_on_the_results": {"notes": ["Through its 7 S, Y shares a face with 1 Mn, edges with 4 Y, 1 Mn and 1 Ga, and corners with 6 Y, 1 Mn and 2 Ga. Through its 6 S, Mn shares faces with 3 Y and 2 Mn, edges with 3 Y, and corners with 3 Y. Through its 4 S, Ga shares edges with 3 Y, and corners with 6 Y.", "The formation energy is relative to hcp Y (ferromagnetic in r²SCAN, unlike the real metal; the moments lower that metal by about 40 meV per Y atom), antiferromagnetic δ-Mn (lower in r²SCAN than its usual form), α-Ga and orthorhombic S₈.", "The MnS in the mixture lies 45 meV per atom below its usual form, which is in space group Fm-3m (COD 9008675).", "The relaxed crystal is itself among the listed phases, one built by analogy with a form of Sm₃MnGaS₇.", "The band gap is indirect, from a point near k = (0, 0, 0.48) to a point near k = (0.31, 0.35, 0.42). The least direct gap lies at a point near k = (0.3, 0.12, 0.42). Here k is in the reciprocal axes of the conventional cell.", "Without a U, the gap in r²SCAN of a compound with moments on an open d shell can be several times too narrow."]}, "run_times": {"relaxation_and_ground_state": ["The learned potential PET-OMat, first guess at the structure, which DFT may not use (24 atoms): 9 s on 4 vCPUs (Intel Xeon).", "r²SCAN single point, 2 runs (24 atoms, 36 k-points, spin-polarised): 30 s (light settings) and 37 s on 4 vCPUs (AMD EPYC).", "r²SCAN single point, 8 runs (spin-polarised): from 14 s (24 atoms, 36 k-points, light settings) to 79 s (48 atoms, 32 k-points, light settings) on 16 vCPUs (AMD EPYC), summing to 4.9 min.", "r²SCAN relaxation, 2 runs (24 atoms, 36 k-points, spin-polarised): 26 s (6 steps) and 32 s (5 steps) on 16 vCPUs (AMD EPYC).", "r²SCAN single point with band energies, 4 runs (24 atoms, 96 k-points, spin-polarised): from 53 s (bands at 14 k-points) to 89 s (bands at 65 k-points) on 16 vCPUs (AMD EPYC), summing to 4.7 min.", "Together these used 2.9 vCPU-hours."]}}